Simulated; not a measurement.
{"material": "amorphous SiO₂/largely crystalline HfO₂ with an oxide layer of Tb", "family": "dipole layers between amorphous silica and largely crystalline hafnia", "design": {"dopant": "Tb", "codopant": null, "share": 50}, "added_cations_1e14_per_cm2": {"Tb": 7.26}, "method": "Learned potentials made this structure. NEP89 quenched the two films, and PET-MAD relaxed them, and then, with every mass set to 25 u, melted the middle of the stack at 5000 K, held it at 3200 K for 4.5 ps, cooled it to 1400 K in 9 ps and then to 100 K, and relaxed it. r²SCAN in our DFT code at 500 eV (PAW, Γ point, dipole correction) then relaxed it for up to 12 steps, towards 0.12 eV/Å. Atoms tagged 0 stayed where the potentials put them, and those tagged 2 moved as one body. The undoped stacks' and crystalline oxides' values were calculated beforehand in our DFT code, with the same PAW files. A threshold shift is the vacuum step of a blank, which is the same stack with a layer of HfO₂, less this stack's. The learned potential is poor for open 4f shells, so it melted Y in place of Tb, and only the DFT relaxation tells the two apart. There Tb is trivalent, with its 4f electrons held in the core, so their levels are left out of the gap.", "check_against_measurements": {"summary": "This method missed its check against measured shifts twice. At first, against the stack with no layer, only three of La, Al, Y, Mg and Sc had the right sign, where four were asked. The blank was brought in after that, and Ti, Ta, Sr and three lanthanides were tried, the last with Y standing in for them in the melt. Differences between layers were then 0.32 V off (root mean square), where 0.25 was allowed and predicting no change gives 0.44. Against the blank, ten of the 11 shifts were too negative, and two of the three measured as positive weren't reproduced. The most negative shift was about twice the largest reported for it, and for the four new elements with negative measured shifts, differences were no better than predicting none. So the check supports a large change's direction, and not its size. Most measured doses are unknown, and two values are inferred from abstracts. The other elements, and the gap, thickness and energy, are unchecked.", "properties": {"threshold shift": {"bar": "missed, with differences between layers 0.32 V off, where 0.25 was allowed and predicting no change gives 0.44, and two of three measured positive shifts not reproduced", "least_change_taken_as_resolved": "0.75 V"}}}, "limits": "There is no silicon channel, gate metal or fixed charge, and the layer was put at the interface by hand. The potentials have no explicit long-range electrostatics. PET-MAD's energies favour large dipoles more than r²SCAN's do, so it probably exaggerates differences between layers. The slab's free faces can set its gap. The melt's height is fixed by an assumed volume for each oxide, which the added thickness mostly repeats.", "caution": "Some of these results are doubtful; see the notes after them.", "zero_of_the_shifts": "The blank only adds HfO₂ to HfO₂, which should shift nothing, yet its vacuum step lies 0.26 ± 0.05 V from that of the stack with no layer, for an unknown cause. So the zero of these shifts is unsure by about that much, and those from the blank were mostly more negative than the measured ones.", "cells": 128, "threshold_shift_V": {"mean": -0.387, "standard_error": 0.08}, "added_thickness_angstrom": {"mean": 2.628, "standard_error": 0.025}, "slab_gap_r2SCAN_plus_HSE06_opening_eV": {"mean": 4.952, "standard_error": 0.042}, "energy_per_cation_from_crystalline_oxide_eV": {"mean": -0.078, "standard_error": 0.029}, "single_cells_shifts_V": [-0.21, -0.83, -1.11, -0.83, -0.63, 0.46, -0.99, -0.34, 0.52, -0.71, -1.44, -0.9, -2.29, 0.63, 0.53, 1.49, -1.77, -1.56, 0.11, 1.24, -0.77, -1.07, -0.94, -1.36, 1.4, -0.08, -0.75, 0.14, -0.27, -1.32, -0.31, -1.18, -1.33, 0.17, 1.48, -1.71, -0.21, -1.02, -1.1, -1.21, 1.13, -0.72, -0.91, 0.06, -0.36, -0.72, 1.62, 0.95, 0.19, 0.36, 0.24, -0.1, 0.46, 0.74, 0.86, -0.23, -1.97, -0.85, 0.28, -0.76, -1.35, -2.37, 0.57, -0.82, -1.55, 0.28, 0.67, -0.84, -1.82, -0.48, 0.69, 1.27, -1.2, -0.85, -0.8, -0.9, -1.02, -0.56, -1.68, 0.74, -0.95, -0.82, -0.3, -0.18, -1.58, -1.22, 0.3, 0.51, -1.32, 0.25, -0.29, -0.74, -0.02, -0.41, -0.48, 0.38, -1.47, -0.15, 0.17, -1.27, -0.59, -0.76, 1.02, -2.62, 1.14, -0.96, -0.29, -0.83, 0.01, -0.89, 0.28, 0.34, -2.09, -0.32, -0.29, -0.53, 0.38, -0.81, 0.26, 0.89, 1.64, -0.35, 0.04, -1.22, -1.78, 0.18, 0.32, -0.3], "report": "Means over 128 cells, each ± its standard error. Learned potentials melted, quenched and relaxed them, and r²SCAN relaxed their middles further.\nThreshold shift from the blank: −0.39 ± 0.08 V. Single cells scatter by 0.91 V, with quartiles of −0.97, −0.39 and +0.28 V.\nThat is a dipole of −0.14 ± 0.03 D for each added cation, counted positive where the hafnia's side is positive.\nFrom the stack with no layer, the shift would be −0.12 ± 0.08 V. The check against measurements didn't settle which zero is better.\nFormal ionic charges on the same atoms, with no electronic screening, would give −0.36 ± 0.33 V from the blank.\nIn 4 of the cells, HSE06 at fixed atoms moves the shift by −0.02 ± 0.01 V. That isn't included.\nNo measured shift was compared for Tb.\nTb: effective coordination number 5.2, with Tb–O bonds of 2.27 Å. Of its oxygens, 46% also bind Si and 58% Hf. Its depths have a standard deviation of 2.0 Å.\nAgainst the stack with no layer, Si–O–Si bridges change by −2.7 ± 0.2 a cell, and oxygens on just one Si by +5.4 ± 0.3. Against the blank, whose HfO₂ itself opens about two bridges, they change by −0.6 ± 0.2 and +1.3 ± 0.4.\nThickness added to the stack with no layer: +2.63 ± 0.02 Å. The melt was held 2.74 Å taller, by an assumed 37.8 Å³ for each added cation with its oxygen, so this thickness mostly repeats an input.\nGap of the whole slab: 4.95 ± 0.04 eV, against 5.09 in the blank. It is r²SCAN's mean of 3.92 eV, plus the 1.03 eV that HSE06 adds in 4 of the cells.\nIn r²SCAN the highest filled state lies 95% on O, with 29% in the two unmelted outer layers. In r²SCAN the lowest empty state lies 49% on O, 39% on Hf, 7% on Tb, 5% on Si, with 56% in the two unmelted outer layers. A state's shares are as our DFT code divides it among the atoms, and another division would give other shares.\nEnergy to take in a cation from Tb₂O₃ (space group 206, relaxed in r²SCAN in VASP): −0.08 ± 0.03 eV. It includes what the fast quench leaves in the glass.\nThe learned potential is poor for open 4f shells, so it melted Y in place of Tb, and only the DFT relaxation tells the two apart. There Tb is trivalent, with its 4f electrons held in the core, so their levels are left out of the gap.\nr²SCAN's root mean square force on the melted atoms was 0.22 eV/Å before it relaxed them. The largest force left in a cell has a median of 0.11 eV/Å, and is at most 1.93.", "notes_on_the_results": {"known_limit": "Where our DFT code holds a lanthanide's 4f shell in the core, it uses pslibrary's PAW files with an added f projector. That projector was set by agreement with VASP, so a repeat in VASP isn't wholly independent. "}, "run_times": ["melt and quench of 2 cells with the learned potential PET-MAD, 64 runs (164 atoms): 2,140 to 5,360 s each on 4 vCPUs (AMD EPYC, Intel Xeon).", "r²SCAN relaxation in our DFT code, 128 runs (164 atoms): 125 to 1,209 s each on 16 vCPUs (AMD EPYC, Intel Xeon).", "HSE06 single point in our DFT code, 4 runs (164 atoms): 485 to 1,834 s each on 16 vCPUs (AMD EPYC, Intel Xeon)."]}